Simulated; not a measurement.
{"formula": "YMn4Ga8", "space_group": "I4/mmm", "property": "electric field gradients and quadrupole couplings", "method": {"name": "r²SCAN", "program": "dft", "known_error": "In our tests on 74 crystals, none a known magnet or with a U, 83 quadrupole couplings lay typically 10% from the measured ones, but small ones can be far off, and in four salts with nearly degenerate d orbitals Fe's Mössbauer splittings were mostly 1.6 to 3 times too large."}, "notes": ["The gradients are for atoms at rest. Vzz is the tensor's principal value of largest size. A coupling is the size of eQVzz/h, for the isotope's tabulated quadrupole moment Q (Stone, IAEA, INDC(NDS)-0833, 2021). A site's number counts its element's sites in the structure's order.", "The remaining notes are on the crystal's structure and ground state.", "A non-collinear magnetic order, of which none was calculated, may be lower.", "r²SCAN can give a metal moments that are too large, or that the real one lacks, and can choose the wrong order."], "caution": "Some of these results are doubtful; see the notes after them.", "structure": {"cell": {"a": 8.827, "c": 5.311}, "sites": [["Y", "2a", 0, 0, 0], ["Mn", "8f", 0.25, 0.25, 0.25], ["Ga", "8i", 0.3397, 0, 0], ["Ga", "8j", 0.2704, 0.5, 0]], "relaxed_in": "r²SCAN", "starting_structure": "a calculated one from the Alexandria database"}, "values": {"sites": {"Y": {"Vzz_1e21_V_per_m2": 5.75, "asymmetry": 0.02}, "Mn": {"Vzz_1e21_V_per_m2": -4.2, "asymmetry": 0.25, "isotope": "55Mn", "quadrupole_coupling_size_MHz": 33.5, "highest_NQR_line_MHz": 9.94}, "Ga1": {"Vzz_1e21_V_per_m2": -6.73, "asymmetry": 0.68, "isotope": "69Ga", "quadrupole_coupling_size_MHz": 27.8, "highest_NQR_line_MHz": 14.9}, "Ga2": {"Vzz_1e21_V_per_m2": 8.9, "asymmetry": 0.45, "Vzz_axis": "at right angles to c", "isotope": "69Ga", "quadrupole_coupling_size_MHz": 36.8, "highest_NQR_line_MHz": 19.0}}}, "ground_state": {"method": "r²SCAN", "program": "dft", "energy_above_hull_meV_per_atom": 48, "magnetic_order": "antiferromagnetic"}, "notes_on_the_results": {"notes": ["By Löwdin's projections, Ga1's p orbital along the axis of Vzz holds 0.87 electrons, and the two across it 0.70 each on average; Ga2's p orbital along the axis of Vzz holds 0.66 electrons, and the two across it 0.86 each on average. These counts move charge from anions to cations, so they compare only between sites with like neighbours, and to about 0.03 electron. In our tests an imbalance of under 0.2 electron followed the gradient poorly.", "At Y and Mn, a coarser mesh of k-points may change the gradient by up to a quarter, or by 0.04 × 10²¹ V/m² where it is small.", "The gradients are those of the magnetic state, whose order, uneven filling of the orbitals or slight distortion can give a site a gradient or an asymmetry that the structure's symmetry forbids. Where it makes a site's atoms differ, the largest is given. Vzz runs from ±5.48 to 6.73 at Ga1, from −8.46 to +8.90 at Ga2 and from −4.20 to −3.44 at Mn. An NQR line leaves out the hyperfine field of that order, which would split it.", "The remaining notes are on the crystal's structure and ground state.", "In its magnetic order, a distortion shifts atoms by up to 0.05 Å, which is averaged out in the structure that is given."]}, "run_times": {"this_property": ["r²SCAN single point with electric field gradients, 2 runs (26 atoms, spin-polarised): 2.9 min (128 k-points) and 4.1 min (240 k-points) on 16 vCPUs (AMD EPYC).", "r²SCAN single point (26 atoms, 324 k-points, spin-polarised): 9.2 min on 16 vCPUs (AMD EPYC).", "Together these used 4.3 vCPU-hours."]}}